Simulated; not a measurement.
{"formula": "Mg2ScNbO6", "space_group": "R3", "property": "surface energy and band edges", "of": {"face": "(0 0 0 1)", "terminations": ["Sc, with 3 O at 0.87 Å beneath it as cut", "Mg, with 3 O at 0.89 Å beneath it as cut"]}, "method": {"name": "r²SCAN on a slab", "program": "dft"}, "notes": ["The cut breaks 12.8 Mg–O (2.15 Å) and 12.8 Sc–O (2.23 Å) bonds per nm², for the two new faces together.", "The slab's two sides differ, so its energy and stress are their means, and any pair of numbers is in the order of the terminations.", "The slab is bare and stoichiometric. A learned potential (PET-OMat) chose its cut.", "The remaining notes are on the crystal's structure and ground state.", "In a wide-gap oxide of Ti, V, Nb, Ta, Mo or W, the gap in r²SCAN is typically 0 to 15% below the measured edge of absorption, by our tests."], "caution": "Some of these results are doubtful; see the notes after them.", "values": {"mean_surface_energy_J_per_m2": null, "ionisation_energy_eV": null, "electron_affinity_eV": null}, "structure": {"cell": {"a": 5.201, "c": 14.048}, "sites": [["Mg", "3a", 0, 0, 0], ["Mg", "3a", 0, 0, 0.4969], ["Sc", "3a", 0, 0, 0.7118], ["Nb", "3a", 0, 0, 0.2074], ["O", "9b", 0.0324, 0.3447, 0.2696], ["O", "9b", 0.0401, 0.6702, 0.7735]], "relaxed_in": "r²SCAN", "starting_structure": "a calculated one from the Alexandria database", "slab": {"atoms": 50, "thickness_A": 23.4, "surface_cell": {"a": 5.2, "b": 5.2, "gamma": 120.0}}}, "ground_state": {"method": "r²SCAN", "program": "dft", "energy_above_hull_meV_per_atom": 21, "magnetic_order": "none"}, "notes_on_the_results": {"notes": ["Those differ slightly, which adds to the error of any difference between the runs, and can by itself fail a check.", "As cut, the slab has an electric field inside, from a polar cut or from charge that passes between its sides, and it wasn't relaxed. Another termination of this face needn't have one. Such a field tilts a slab's levels, and makes its energy depend on its thickness. So its figures are unreliable, and none is given as a value."], "on_the_method": {"known_error": "None applies, since it gives no value."}}, "run_times": {"this_property": ["The learned potential PET-OMat, first guess at the structure, which DFT may not use (10 atoms): 13 s on 4 vCPUs (AMD EPYC).", "The learned potential PET-OMat, screening and relaxations of candidate slabs, 6 runs (at most 128 atoms): from 1.9 min (1 face) to 8.2 min (14 faces) on 16 vCPUs (AMD EPYC), summing to 21 min.", "r²SCAN single point, 17 runs: from 19 s (40 atoms, 12 k-points, cell with vacuum) to 6.3 min (100 atoms, 64 k-points, cell with vacuum) on 16 vCPUs (AMD EPYC), summing to 23 min.", "r²SCAN single point, 8 runs: from 11 s (10 atoms, 96 k-points) to 33 s (40 atoms, 6 k-points, cell with vacuum) on 4 vCPUs (AMD EPYC), summing to 2.1 min.", "r²SCAN single point, 2 runs (50 atoms, cell with vacuum): 39 s (16 k-points) and 2.1 min (121 k-points) on 16 vCPUs (AMD EPYC).", "r²SCAN relaxation in a fixed cell, 2 runs (9 k-points, cell with vacuum): 30 s (40 atoms, 7 steps) and 46 s (60 atoms, 8 steps) on 16 vCPUs (AMD EPYC).", "r²SCAN single point with band energies (60 atoms, 12 k-points, bands at 29 k-points, cell with vacuum): 66 s on 16 vCPUs (AMD EPYC).", "r²SCAN single point with band energies (10 atoms, 4×4×4 k-mesh, bands at 1 k-point): 7 s on 4 vCPUs (AMD EPYC).", "HSE06 single point with band energies (10 atoms, 4×4×4 k-mesh, bands at 5 k-points): 16 s on 16 vCPUs (AMD EPYC).", "HSE06 single point (40 atoms, 6 k-points, cell with vacuum): 47 s on 16 vCPUs (AMD EPYC).", "Together these used 14 vCPU-hours.", "These runs were for 7 cuts of its faces together."]}}